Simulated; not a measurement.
{"formula": "CuInGeSe4", "space_group": "I-4", "property": "piezoelectric response", "method": {"name": "r²SCAN+rVV10, from the Berry phases and stresses of strained cells, the Born charges and the vibrations at Γ, at 0 K, with the response to a field in r²SCAN", "program": "dft", "known_error": "In our tests of r²SCAN on three crystals like wurtzite, d₃₃ was 2 to 20% from the measured one, and a soft crystal's coefficients, or those whose electrons' and atoms' parts largely cancel, can be much further off."}, "notes": ["The coefficients are the independent ones of one domain, in Voigt's notation, with x along a and y in the plane of a and b. e is for a held strain, and d for a free crystal. Both change sign in the inverted crystal.", "The remaining notes are on the crystal's structure and ground state.", "r²SCAN+rVV10 puts Cu's and Ag's filled d levels too high, so such a compound's gap is typically 0.6 to 1.1 eV too narrow, and can close."], "structure": {"cell": {"a": 5.744, "c": 10.655}, "sites": [["Cu", "2a", 0, 0, 0], ["In", "2b", 0, 0, 0.5], ["Ge", "2c", 0, 0.5, 0.25], ["Se", "8g", 0.2372, 0.232, 0.137]], "relaxed_in": "r²SCAN+rVV10", "starting_structure": "a calculated one from the Materials Project"}, "values": {"largest_longitudinal_e_C_per_m2": 0.21, "largest_longitudinal_d_pC_per_N": 4.3, "largest_shear_d_pC_per_N": 13.5, "size_of_hydrostatic_d_pC_per_N": 0.0, "largest_longitudinal_g_mV_m_per_N": 43.4, "largest_thickness_coupling_k2_percent": 0.6, "largest_shear_thickness_coupling_k2_percent": 1.6, "largest_clamped_film_e31f_C_per_m2": 0.27, "largest_harvesting_figure_GPa": 0.7, "e_C_per_m2": {"e14": 0.09, "e15": 0.11, "e31": 0.12, "e36": 0.24}, "d_pC_per_N": {"d14": 2.9, "d15": 3.6, "d31": 3.9, "d36": 11.1}, "elastic_constants_GPa": {"C11": 58.5, "C12": 23.4, "C13": 35.8, "C33": 57.6, "C44": 31.6, "C66": 22.6, "C16": -1.2}}, "ground_state": {"method": "r²SCAN+rVV10", "program": "dft", "energy_above_hull_meV_per_atom": 0, "magnetic_order": "none"}, "notes_on_the_results": {"notes": ["The longitudinal e is largest in size along (x, y, z) = (0.74, 0.35, 0.58), at +0.21 C/m². Of that, −0.45 comes from the electrons with the atoms held, and +0.66 from the atoms' shifts.", "A plate's most nearly longitudinal thickness vibration has a coupling k² of up to 0.6%, with the plate's normal along (x, y, z) = (0.77, 0.34, 0.53). Along it, the static permittivity with the cell held is 11.0, and the stiffness against stretching is 76 GPa. A shear thickness vibration's k² is up to 1.6%, with the normal along (x, y, z) = (0.26, 0.71, 0.65). Its motion is along (x, y, z) = (0.95, −0.30, −0.08), with an e of 0.20 C/m² in size and a stiffness at zero field of 24.6 GPa. The static permittivity along that normal is 11.2.", "In a film that its substrate holds in the plane, the transverse coefficient e₃₁,f, which is the charge on its faces for a stretch in the plane, is up to 0.27 C/m² in size, with the film's normal along c. With that normal, e₃₁,f is −0.27 C/m² for a stretch along (x, y, z) = (−0.52, 0.85, 0.00), against +0.27 for one across that. Of the −0.27, +0.49 comes from the electrons with the atoms held, and −0.76 from the atoms' shifts. The harvesting figure e₃₁,f²/ε is up to 0.70 GPa, with the normal along c, where the film's relative permittivity is 11.8.", "In size, the largest longitudinal d is 4.3 pC/N, along (x, y, z) = (0.74, 0.34, 0.58). The largest voltage coefficient g of a plate with electrodes on its faces, which is d over the free crystal's permittivity, both along its normal, is 43.4 mV m/N, along (x, y, z) = (0.75, 0.34, 0.56). The largest shear coefficient of any cut is 13.5 pC/N in size, with the field along c, and the shear in the plane normal to the field. The crystal isn't polar, so an equal pressure on all sides gives no polarisation."]}, "run_times": {"this_property": ["r²SCAN+rVV10 finite-difference Γ-point phonons with their ground state (7 atoms, 128 k-points): 55 s on 16 vCPUs (AMD EPYC).", "r²SCAN DFPT permittivity and Born charges with their ground state (7 atoms, 128 k-points, 9×9×9 k-mesh for the density and further k-points of its own for the field's response): 85 s on 16 vCPUs (AMD EPYC).", "r²SCAN+rVV10 single point with Berry-phase polarisation, 3 runs (7 atoms, 6×6×6 k-mesh): 15 to 24 s each on 4 vCPUs (AMD EPYC), summing to 61 s.", "r²SCAN+rVV10 single point with Berry-phase polarisation, 2 runs (7 atoms, 6×6×6 k-mesh): 9 to 19 s each on 16 vCPUs (AMD EPYC).", "Together these used 49 vCPU-minutes."]}}